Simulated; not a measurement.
{"material": "amorphous SiO₂/largely crystalline HfO₂ with an oxide layer of 75% Zr and 25% Ge", "family": "dipole layers between amorphous silica and largely crystalline hafnia", "design": {"dopant": "Zr", "codopant": "Ge", "share": 25}, "added_cations_1e14_per_cm2": {"Ge": 1.81, "Zr": 5.44}, "method": "Learned potentials made this structure. NEP89 quenched the two films, and PET-MAD relaxed them, and then, with every mass set to 25 u, melted the middle of the stack at 5000 K, held it at 3200 K for 4.5 ps, cooled it to 1400 K in 9 ps and then to 100 K, and relaxed it. r²SCAN at 500 eV (PAW, Γ point, dipole correction) then relaxed it for up to 12 steps, towards 0.12 eV/Å. Atoms tagged 0 stayed where the potentials put them, and those tagged 2 moved as one body. The undoped stacks' and crystalline oxides' values were calculated beforehand in the DFT code, with the same PAW files. A threshold shift is the vacuum step of a blank, which is the same stack with a layer of HfO₂, less this stack's.", "check_against_measurements": "This method missed its check: for six elements, differences between mean shifts were 0.32 V off, where 0.25 was allowed and predicting no change gives 0.44. That supports a large change's direction, and not its size. The other quantities are unchecked. No measured shift was compared for Ge. No measured shift was compared for Zr.", "limits": "There is no silicon channel, gate metal or fixed charge, and the layer was put at the interface by hand. The potentials have no explicit long-range electrostatics. PET-MAD's energies favour large dipoles more than r²SCAN's do, so it probably exaggerates differences between layers. The slab's free faces can set its gap. The melt's height is fixed by an assumed volume for each oxide, which the added thickness mostly repeats.", "note": "This is one small glass. Its step scatters from glass to glass by 0.6 to 1.2 V, depending on the layer, so only the mean of many is a prediction. A state's shares are as the DFT code divides it among the atoms, and another division would give other shares.", "zero_of_the_shifts": "The blank only adds HfO₂ to HfO₂, which should shift nothing, yet its vacuum step lies 0.26 ± 0.05 V from that of the stack with no layer, for an unknown cause. So the zero of these shifts is unsure by about that much, and those from the blank were mostly more negative than the measured ones. This layer's mean shift is negative from the blank and positive from the stack with no layer, so the calculation doesn't show which way it moves a threshold.", "threshold_shift_of_all_cells_V": {"mean": -0.097, "standard_error": 0.07, "cells": 127, "mean_from_the_stack_with_no_layer": 0.168}, "r2SCAN": {"vacuum_step_hafnia_less_silica_eV": -0.358, "slab_gap_eV": 3.846, "highest_filled_state_shares": {"O": 0.94, "Si": 0.0, "Hf": 0.04, "Ge": 0.0, "Zr": 0.01}, "lowest_empty_state_shares": {"O": 0.36, "Si": 0.01, "Hf": 0.09, "Ge": 0.0, "Zr": 0.54}, "threshold_shift_V": -1.332, "largest_force_left_eV_per_angstrom": 0.079, "dopants": {"Ge": {"effective_coordination_number": 4.41, "oxygen_bond_angstrom": 1.793, "share_of_its_oxygens_on_Si": 0.22, "share_of_its_oxygens_on_Hf": 0.78}, "Zr": {"effective_coordination_number": 5.56, "oxygen_bond_angstrom": 2.097, "share_of_its_oxygens_on_Si": 0.42, "share_of_its_oxygens_on_Hf": 0.58}}, "Si_O_Si_bridges": 39, "oxygens_on_one_Si": 18, "O_O_bonds": 0}, "structure_from_the_learned_potentials": {"cell_angstrom": [10.5, 10.5, 29.0], "elements": "O O O O O O O O O Si O O Si Si O Si Si Si O O O O O O O Si O O O O O Si O O O O O O O O O O Si Si Si O Si O O O Si O O O Si Si O O Si Si Si O Si O Si Si O O Si O Si Si O Hf O O O O O O O Hf Hf O O O Hf Hf O Hf O O O Hf Hf O Hf O O O Hf O O O O O O Hf O O O O Hf O O Hf O Hf Hf O O O O Hf O Hf O O O O O Hf O Hf Hf O Hf Hf O Hf O Hf O O Ge Ge O O Zr O O Zr Zr O Zr Zr O O O O O O O Zr O O O O", "tags": "100100010010101110101101110110001101111000110010000000101110111110110000222121121221112121122211111112121211212221111122122112111222221221222122111111111111111111111111", "positions_angstrom": [[2.989, 2.819, 10.162], [7.977, 2.748, 6.942], [0.426, 9.484, 7.524], [8.616, 8.461, 15.664], [2.584, 2.646, 5.814], [4.185, 0.449, 6.275], [9.515, 9.741, 5.337], [1.668, 5.738, 10.039], [2.039, 4.202, 7.84], [7.746, 1.691, 8.137], [8.655, 0.407, 11.218], [6.371, 1.012, 7.68], [2.717, 1.393, 9.498], [0.568, 9.525, 5.898], [5.749, 3.225, 15.437], [5.354, 5.269, 9.718], [1.473, 5.502, 11.664], [9.56, 9.828, 8.312], [5.368, 9.272, 10.86], [1.297, 8.131, 5.4], [8.528, 6.181, 10.197], [4.141, 0.656, 9.655], [8.597, 4.931, 5.7], [5.298, 7.756, 13.028], [7.659, 2.252, 9.641], [3.646, 3.422, 11.543], [0.085, 3.268, 6.312], [7.636, 8.046, 11.772], [5.957, 6.644, 10.36], [8.351, 9.051, 7.556], [9.152, 0.88, 8.142], [5.559, 10.349, 6.933], [4.413, 2.656, 12.697], [10.443, 5.234, 12.222], [2.138, 6.81, 7.576], [2.802, 8.94, 9.828], [10.185, 9.286, 9.766], [6.983, 2.268, 12.148], [2.385, 4.254, 12.116], [9.245, 4.48, 8.284], [2.243, 1.184, 7.966], [7.773, 6.522, 7.651], [7.324, 6.485, 11.246], [1.771, 7.023, 14.127], [9.147, 3.828, 6.776], [1.614, 5.299, 5.517], [4.458, 4.261, 15.363], [8.038, 7.598, 5.315], [1.598, 0.23, 5.564], [6.657, 4.666, 8.911], [1.607, 3.85, 6.322], [4.051, 5.562, 8.834], [10.165, 6.702, 6.68], [6.602, 9.758, 5.794], [8.17, 1.959, 11.152], [1.216, 6.734, 6.241], [1.524, 0.65, 10.313], [4.706, 5.095, 13.974], [4.377, 9.564, 9.602], [2.69, 1.112, 6.397], [6.115, 8.834, 12.222], [1.962, 6.786, 12.514], [1.331, 9.544, 10.371], [6.851, 6.486, 15.184], [10.104, 8.983, 15.148], [8.066, 5.465, 8.832], [4.919, 4.349, 10.989], [6.787, 9.93, 13.193], [8.619, 6.443, 6.278], [5.19, 9.317, 8.165], [2.451, 5.576, 8.588], [8.099, 9.102, 5.944], [5.448, 3.951, 21.868], [3.978, 7.452, 23.255], [2.682, 2.205, 23.63], [0.172, 2.364, 16.709], [5.124, 9.201, 23.681], [6.918, 7.541, 17.916], [9.289, 5.724, 19.849], [7.977, 3.953, 21.678], [4.598, 0.652, 17.897], [6.564, 5.701, 22.159], [1.313, 2.205, 22.156], [7.118, 2.174, 19.976], [1.586, 5.659, 20.067], [4.063, 5.7, 19.684], [1.315, 9.203, 22.153], [9.369, 9.38, 12.067], [10.376, 2.201, 23.682], [0.376, 9.276, 18.393], [7.431, 5.113, 17.712], [2.683, 9.206, 23.628], [2.681, 5.708, 23.629], [3.978, 0.452, 23.258], [8.002, 0.336, 19.535], [1.656, 0.593, 18.162], [3.107, 3.899, 19.566], [9.481, 9.983, 13.971], [8.24, 3.863, 14.093], [5.009, 3.708, 18.169], [8.882, 2.95, 15.891], [2.728, 7.453, 21.671], [1.536, 2.318, 19.936], [5.122, 5.701, 23.681], [1.573, 5.621, 14.892], [7.932, 5.704, 23.635], [6.738, 9.193, 19.96], [8.062, 4.008, 19.438], [0.198, 3.954, 21.869], [4.088, 9.282, 19.667], [0.199, 7.454, 21.868], [10.376, 9.203, 23.681], [9.228, 7.453, 23.261], [1.6, 9.217, 20.035], [9.277, 9.104, 19.683], [8.171, 7.412, 19.565], [9.556, 7.31, 17.92], [8.278, 6.463, 16.482], [3.976, 3.951, 23.259], [7.978, 0.453, 21.676], [5.656, 9.059, 15.848], [7.934, 2.205, 23.636], [7.979, 7.452, 21.677], [0.309, 5.636, 18.504], [6.745, 5.702, 20.026], [6.565, 2.204, 22.161], [4.051, 2.233, 20.015], [1.844, 4.258, 17.846], [9.78, 0.769, 18.779], [2.727, 0.454, 21.672], [5.45, 0.454, 21.869], [9.23, 0.452, 23.259], [0.199, 0.453, 21.865], [1.313, 5.705, 22.155], [1.352, 3.948, 15.831], [5.124, 2.202, 23.685], [6.566, 9.203, 22.158], [3.115, 0.574, 19.561], [5.452, 7.452, 21.868], [9.228, 3.952, 23.262], [7.933, 9.206, 23.634], [2.954, 7.5, 19.538], [2.725, 3.954, 21.674], [10.375, 5.704, 23.683], [9.688, 3.848, 13.007], [0.45, 2.048, 18.489], [7.676, 1.385, 15.435], [7.852, 2.752, 17.628], [6.174, 3.763, 13.145], [9.994, 3.57, 18.968], [7.19, 5.324, 12.299], [7.293, 9.986, 15.155], [4.963, 7.2, 14.93], [4.512, 5.551, 16.358], [5.495, 5.807, 18.22], [5.932, 2.136, 17.332], [7.094, 0.102, 17.704], [9.796, 4.965, 16.467], [4.353, 7.538, 17.949], [9.467, 2.837, 11.6], [0.359, 9.59, 16.381], [1.484, 7.443, 18.184], [0.829, 9.154, 11.85], [5.498, 9.247, 18.139], [3.17, 3.323, 15.512], [3.026, 7.771, 14.749], [0.333, 7.812, 14.32], [0.103, 3.149, 14.344]]}, "structure_after_r2SCAN": {"cell_angstrom": [10.5, 10.5, 29.0], "elements": "O O O O O O O O O Si O O Si Si O Si Si Si O O O O O O O Si O O O O O Si O O O O O O O O O O Si Si Si O Si O O O Si O O O Si Si O O Si Si Si O Si O Si Si O O Si O Si Si O Hf O O O O O O O Hf Hf O O O Hf Hf O Hf O O O Hf Hf O Hf O O O Hf O O O O O O Hf O O O O Hf O O Hf O Hf Hf O O O O Hf O Hf O O O O O Hf O Hf Hf O Hf Hf O Hf O Hf O O Ge Ge O O Zr O O Zr Zr O Zr Zr O O O O O O O Zr O O O O", "tags": "100100010010101110101101110110001101111000110010000000101110111110110000222121121221112121122211111112121211212221111122122112111222221221222122111111111111111111111111", "positions_angstrom": [[2.993, 2.839, 10.126], [7.977, 2.748, 6.942], [0.426, 9.484, 7.524], [8.508, 8.459, 15.499], [2.584, 2.646, 5.814], [4.185, 0.449, 6.275], [9.515, 9.741, 5.337], [1.635, 5.737, 9.997], [2.039, 4.202, 7.84], [7.746, 1.691, 8.137], [8.58, 0.381, 11.156], [6.371, 1.012, 7.68], [2.715, 1.403, 9.496], [0.568, 9.525, 5.898], [5.672, 3.28, 15.335], [5.353, 5.272, 9.714], [1.432, 5.494, 11.612], [9.56, 9.828, 8.312], [5.368, 9.278, 10.823], [1.297, 8.131, 5.4], [8.512, 6.224, 10.178], [4.136, 0.662, 9.646], [8.597, 4.931, 5.7], [5.215, 7.747, 12.961], [7.619, 2.262, 9.622], [3.624, 3.431, 11.522], [0.085, 3.268, 6.312], [7.59, 8.067, 11.775], [5.938, 6.663, 10.326], [8.351, 9.051, 7.556], [9.152, 0.88, 8.142], [5.559, 10.349, 6.933], [4.378, 2.642, 12.662], [10.394, 5.227, 12.13], [2.138, 6.81, 7.576], [2.791, 8.954, 9.812], [10.186, 9.29, 9.76], [6.941, 2.27, 12.124], [2.347, 4.254, 12.072], [9.245, 4.48, 8.284], [2.243, 1.184, 7.966], [7.773, 6.522, 7.651], [7.296, 6.518, 11.222], [1.676, 7.045, 14.024], [9.147, 3.828, 6.776], [1.614, 5.299, 5.517], [4.354, 4.284, 15.23], [8.038, 7.598, 5.315], [1.598, 0.23, 5.564], [6.657, 4.666, 8.911], [1.607, 3.85, 6.322], [4.051, 5.562, 8.834], [10.165, 6.702, 6.68], [6.602, 9.758, 5.794], [8.118, 1.94, 11.128], [1.216, 6.734, 6.241], [1.521, 0.666, 10.31], [4.612, 5.093, 13.837], [4.367, 9.572, 9.59], [2.69, 1.112, 6.397], [6.054, 8.849, 12.216], [1.904, 6.804, 12.418], [1.336, 9.562, 10.375], [6.714, 6.487, 15.073], [9.998, 8.995, 15.009], [8.066, 5.465, 8.832], [4.906, 4.357, 10.98], [6.666, 9.961, 13.185], [8.619, 6.443, 6.278], [5.19, 9.317, 8.165], [2.451, 5.576, 8.588], [8.099, 9.102, 5.944], [5.32, 3.986, 21.696], [3.85, 7.486, 23.083], [2.555, 2.239, 23.458], [0.105, 2.368, 16.574], [4.997, 9.236, 23.509], [6.801, 7.557, 17.76], [9.178, 5.752, 19.69], [7.85, 3.988, 21.506], [4.514, 0.69, 17.766], [6.437, 5.736, 21.986], [1.186, 2.239, 21.983], [6.975, 2.194, 19.785], [1.475, 5.7, 19.895], [3.957, 5.744, 19.535], [1.187, 9.238, 21.981], [9.348, 9.372, 11.998], [10.248, 2.236, 23.51], [0.26, 9.303, 18.25], [7.325, 5.128, 17.557], [2.556, 9.241, 23.456], [2.554, 5.742, 23.457], [3.85, 0.486, 23.086], [7.879, 0.361, 19.365], [1.544, 0.6, 18.018], [3.004, 3.935, 19.422], [9.414, 10.03, 13.859], [8.201, 3.91, 14.005], [4.893, 3.751, 18.035], [8.822, 2.957, 15.781], [2.6, 7.488, 21.498], [1.436, 2.352, 19.772], [4.995, 5.735, 23.508], [1.49, 5.631, 14.766], [7.805, 5.739, 23.462], [6.614, 9.234, 19.786], [7.957, 4.036, 19.28], [0.07, 3.989, 21.696], [3.97, 9.3, 19.502], [0.071, 7.488, 21.696], [10.249, 9.238, 23.509], [9.101, 7.488, 23.088], [1.481, 9.238, 19.871], [9.148, 9.134, 19.508], [8.055, 7.436, 19.402], [9.439, 7.322, 17.758], [8.176, 6.459, 16.329], [3.849, 3.985, 23.086], [7.85, 0.488, 21.504], [5.518, 9.086, 15.738], [7.806, 2.24, 23.463], [7.852, 7.487, 21.504], [0.196, 5.668, 18.349], [6.631, 5.732, 19.858], [6.438, 2.238, 21.988], [3.939, 2.266, 19.859], [1.742, 4.289, 17.698], [9.661, 0.803, 18.638], [2.6, 0.488, 21.5], [5.322, 0.488, 21.696], [9.103, 0.486, 23.087], [0.072, 0.488, 21.692], [1.185, 5.739, 21.982], [1.285, 3.949, 15.703], [4.997, 2.237, 23.513], [6.438, 9.237, 21.986], [3.012, 0.602, 19.405], [5.324, 7.487, 21.695], [9.1, 3.987, 23.09], [7.806, 9.24, 23.461], [2.834, 7.528, 19.368], [2.598, 3.988, 21.502], [10.247, 5.738, 23.511], [9.639, 3.85, 12.917], [0.345, 2.066, 18.346], [7.616, 1.433, 15.266], [7.752, 2.763, 17.481], [6.139, 3.784, 13.109], [9.881, 3.587, 18.82], [7.172, 5.338, 12.246], [7.196, 10.031, 15.144], [4.84, 7.254, 14.877], [4.374, 5.571, 16.222], [5.381, 5.841, 18.078], [5.82, 2.189, 17.224], [7.007, 0.096, 17.492], [9.705, 4.974, 16.324], [4.232, 7.561, 17.763], [9.428, 2.813, 11.533], [0.236, 9.614, 16.239], [1.373, 7.473, 18.012], [0.822, 9.183, 11.846], [5.377, 9.265, 17.981], [3.096, 3.313, 15.396], [2.903, 7.824, 14.661], [0.212, 7.808, 14.18], [0.05, 3.126, 14.23]]}, "run_times": ["melt and quench of 2 cells with the learned potential PET-MAD, 64 runs (168 atoms): 2,061 to 4,903 s each on 4 vCPUs (AMD EPYC, Intel Xeon).", "r²SCAN relaxation, 128 runs (168 atoms): 101 to 600 s each on 16 vCPUs (AMD EPYC, Intel Xeon).", "HSE06 single point, 4 runs (168 atoms): 434 to 776 s each on 16 vCPUs (AMD EPYC, Intel Xeon)."]}